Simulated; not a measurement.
{"material": "amorphous Mg₀.₆P₀.₄O₁.₆ on Si", "family": "amorphous insulators on silicon, germanium and other cubic channels", "design": {"channel": "Si", "host": "Mg", "guest": "P", "share": 0.4, "nitrogen": 0}, "what": "one cell of amorphous Mg₀.₆P₀.₄O₁.₆", "formula": "Mg27O72P18", "method": "Quenched from the melt with the learned potential PET-MAD, which also gave the vibrations, and relaxed with its cell in r²SCAN (our DFT code). The gap with vibrations is from one snapshot, so its difference from the gap at rest is noisy. A gap is at Γ. It passes over one filled level for every 20 anions, and up to as many empty ones that are spread over fewer than ten atoms. The optical permittivity is from r²SCAN in VASP.", "check_against_measurements": {"summary": "This method failed its check, against internal photoemission from one group on 12 channels and photoemission from seven groups on silicon. Between channels, a change in the insulator's conduction edge over the channel's valence edge was 0.68 eV off (root mean square), where 0.5 was allowed and predicting no change gives 0.70. A change of insulator was 0.69 eV off for electrons, against 0.64, and 0.87 for holes, against 0.92. Without silica, both were about twice as far off as predicting no change. Against internal photoemission, the conduction edges of insulators other than silica lay 0.5 eV too low on silicon, on average, and 0.5 eV too high on germanium. Barriers for holes were 0.7 eV too high on average, and Al₂O₃'s and HfO₂'s on silicon 0.9 to 2.3 eV too high. Nine of the alloy channels weren't compared, SiGe among them. The channel's gap, which the barrier for electrons subtracts, is unchecked, as are the density, the permittivity and the bonds.", "properties": {}}, "caveats": ["By our own rule, a cell is partly crystallised if its cations' strongest Bragg peak is over half a perfect crystal's. Glassy ones have 0.15 to 0.4 of it, and some lie between.", "The hybrid's gaps of these glasses can miss those of real films by about 2 eV either way. Silica's is 9.9 eV against a measured 8.9 (Afanas'ev and Stesmans, 2000)."], "quench_ps": 15.0, "partly_crystallised": false, "density_g_cm3": 2.54, "optical_permittivity_zz": 2.303, "gap_ev": {"r2scan": 5.0, "hse06": 6.115, "dielectric_dependent_pbe0": 8.739, "dielectric_dependent_pbe0_with_vibrations": 8.439}, "cations": {"Mg": {"anions_around": 4.667, "median_bond_angstrom": 2.025}, "P": {"anions_around": 4.0, "median_bond_angstrom": 1.534}}, "largest_force_left_ev_angstrom": 0.061, "structure_from_learned_potential": {"lattice_angstrom": [[11.561, 0.0, 0.0], [0.0, 11.561, 0.0], [0.0, 0.0, 11.561]], "sites_fractional": [["O", 0.7755, 0.1308, 0.3828], ["O", 0.9669, 0.7009, 0.6993], ["O", 0.5982, 0.7237, 0.71], ["O", 0.0376, 0.7638, 0.9031], ["Mg", 0.1123, 0.2642, 0.3451], ["Mg", 0.0904, 0.4665, 0.9679], ["Mg", 0.4288, 0.8671, 0.9954], ["Mg", 0.708, 0.2147, 0.2504], ["O", 0.1805, 0.1066, 0.2725], ["O", 0.8226, 0.1412, 0.6868], ["O", 0.0465, 0.0202, 0.0756], ["Mg", 0.1236, 0.1802, 0.0508], ["P", 0.3054, 0.474, 0.3939], ["O", 0.8803, 0.5483, 0.5061], ["Mg", 0.1099, 0.899, 0.9756], ["P", 0.8289, 0.1281, 0.8209], ["Mg", 0.6574, 0.1568, 0.5102], ["O", 0.0622, 0.482, 0.1433], ["O", 0.7683, 0.8478, 0.6546], ["Mg", 0.7251, 0.4732, 0.2084], ["O", 0.7837, 0.6211, 0.3293], ["Mg", 0.8338, 0.3812, 0.4586], ["O", 0.3636, 0.8226, 0.2514], ["Mg", 0.4771, 0.3374, 0.0984], ["O", 0.9999, 0.637, 0.3422], ["O", 0.2487, 0.5605, 0.9542], ["Mg", 0.2909, 0.585, 0.7895], ["P", 0.2601, 0.7957, 0.177], ["O", 0.1423, 0.8131, 0.2292], ["O", 0.5651, 0.5319, 0.8647], ["O", 0.9733, 0.3932, 0.3277], ["O", 0.4323, 0.9168, 0.5685], ["O", 0.3595, 0.202, 0.8273], ["Mg", 0.9151, 0.5246, 0.6777], ["O", 0.4067, 0.4974, 0.0894], ["O", 0.6287, 0.7671, 0.3918], ["O", 0.8054, 0.8903, 0.0529], ["O", 0.4221, 0.6891, 0.9985], ["O", 0.1199, 0.309, 0.9415], ["Mg", 0.74, 0.8664, 0.4769], ["P", 0.4751, 0.1615, 0.2882], ["P", 0.672, 0.4628, 0.8311], ["O", 0.5197, 0.1139, 0.638], ["P", 0.0628, 0.0412, 0.7679], ["O", 0.6847, 0.7038, 0.0379], ["O", 0.2138, 0.4072, 0.3245], ["O", 0.6899, 0.3133, 0.5502], ["O", 0.6176, 0.5642, 0.4675], ["P", 0.7028, 0.8275, 0.0041], ["O", 0.8498, 0.2492, 0.8678], ["P", 0.3531, 0.438, 0.6335], ["Mg", 0.5015, 0.2465, 0.7404], ["P", 0.2506, 0.0841, 0.3835], ["O", 0.4064, 0.2518, 0.226], ["O", 0.7174, 0.3654, 0.3293], ["O", 0.8778, 0.9752, 0.486], ["O", 0.5964, 0.595, 0.2491], ["O", 0.7705, 0.4658, 0.9162], ["P", 0.8932, 0.0711, 0.3977], ["Mg", 0.581, 0.5786, 0.6363], ["O", 0.9436, 0.0513, 0.8448], ["P", 0.8941, 0.6417, 0.4148], ["O", 0.406, 0.559, 0.6578], ["Mg", 0.8794, 0.0381, 0.1032], ["O", 0.6287, 0.4054, 0.0883], ["O", 0.0281, 0.553, 0.8318], ["O", 0.0396, 0.2657, 0.1768], ["O", 0.6348, 0.3344, 0.8042], ["P", 0.0548, 0.683, 0.8005], ["O", 0.9199, 0.3611, 0.6194], ["O", 0.6289, 0.9854, 0.5178], ["O", 0.2669, 0.8567, 0.0586], ["Mg", 0.773, 0.3158, 0.6921], ["Mg", 0.5784, 0.5687, 0.0362], ["O", 0.2751, 0.6006, 0.3772], ["O", 0.5409, 0.2093, 0.3926], ["Mg", 0.6268, 0.0815, 0.0265], ["O", 0.9286, 0.0212, 0.2794], ["O", 0.4493, 0.3518, 0.6179], ["O", 0.3874, 0.0658, 0.3431], ["O", 0.8752, 0.7603, 0.4678], ["O", 0.0346, 0.9639, 0.668], ["Mg", 0.1355, 0.5681, 0.2764], ["Mg", 0.9743, 0.2058, 0.6079], ["P", 0.6706, 0.8261, 0.7382], ["Mg", 0.3774, 0.883, 0.411], ["Mg", 0.7709, 0.3188, 0.0114], ["Mg", 0.2019, 0.2706, 0.8071], ["O", 0.2876, 0.1458, 0.0268], ["O", 0.7213, 0.8257, 0.8623], ["O", 0.269, 0.4425, 0.5279], ["P", 0.3376, 0.598, 0.0441], ["Mg", 0.0836, 0.9733, 0.2327], ["O", 0.0915, 0.164, 0.7223], ["O", 0.8661, 0.3985, 0.1345], ["Mg", 0.5811, 0.3797, 0.4345], ["O", 0.4972, 0.1992, 0.9904], ["O", 0.5934, 0.9022, 0.0232], ["O", 0.5836, 0.933, 0.7291], ["O", 0.4221, 0.0123, 0.9173], ["O", 0.1539, 0.0009, 0.8502], ["Mg", 0.9365, 0.8448, 0.6098], ["P", 0.9829, 0.3849, 0.1947], ["O", 0.7625, 0.1632, 0.0984], ["O", 0.5632, 0.1001, 0.2117], ["O", 0.2623, 0.656, 0.1468], ["P", 0.386, 0.1361, 0.9428], ["O", 0.7231, 0.5056, 0.7116], ["O", 0.2345, 0.1877, 0.4596], ["P", 0.6444, 0.6406, 0.3614], ["P", 0.5336, 0.9862, 0.6106], ["O", 0.2721, 0.4163, 0.7372], ["O", 0.1779, 0.6946, 0.7531], ["O", 0.429, 0.4396, 0.3824], ["O", 0.227, 0.9626, 0.4263], ["O", 0.9827, 0.1621, 0.4408], ["O", 0.727, 0.0688, 0.8753]]}, "structure_after_r2scan": {"lattice_angstrom": [[11.293, -0.223, 0.002], [-0.223, 11.392, -0.365], [0.002, -0.365, 12.036]], "sites_fractional": [["O", 0.7358, 0.114, 0.3577], ["O", 0.041, 0.6315, 0.6998], ["O", 0.5426, 0.711, 0.719], ["O", 0.0284, 0.7762, 0.8554], ["Mg", 0.0915, 0.2396, 0.3215], ["Mg", 0.1335, 0.4452, 0.9601], ["Mg", 0.4226, 0.8844, 0.007], ["Mg", 0.7014, 0.2219, 0.2339], ["O", 0.1527, 0.0722, 0.2797], ["O", 0.7981, 0.1363, 0.6874], ["O", 0.0333, 0.0114, 0.0602], ["Mg", 0.1099, 0.1636, 0.0189], ["P", 0.3427, 0.541, 0.4383], ["O", 0.9445, 0.5241, 0.5018], ["Mg", 0.1054, 0.8979, 0.9581], ["P", 0.8031, 0.1383, 0.8151], ["Mg", 0.6304, 0.1549, 0.4914], ["O", 0.1033, 0.4659, 0.1226], ["O", 0.7507, 0.8014, 0.6796], ["Mg", 0.7537, 0.4762, 0.2204], ["O", 0.8447, 0.6258, 0.3535], ["Mg", 0.8481, 0.3633, 0.4617], ["O", 0.33, 0.827, 0.2587], ["Mg", 0.4757, 0.3628, 0.1125], ["O", 0.0632, 0.6583, 0.381], ["O", 0.2937, 0.522, 0.9576], ["Mg", 0.3864, 0.6217, 0.8215], ["P", 0.2417, 0.7971, 0.1677], ["O", 0.1124, 0.7973, 0.1993], ["O", 0.525, 0.524, 0.873], ["O", 0.0277, 0.4075, 0.2995], ["O", 0.4481, 0.8893, 0.5484], ["O", 0.3426, 0.1899, 0.8304], ["Mg", 0.0309, 0.4681, 0.6343], ["O", 0.448, 0.5394, 0.1051], ["O", 0.6947, 0.7779, 0.4129], ["O", 0.8078, 0.8916, 0.0221], ["O", 0.4147, 0.7077, 0.9824], ["O", 0.111, 0.2858, 0.9177], ["Mg", 0.7897, 0.8735, 0.5217], ["P", 0.4541, 0.1922, 0.2799], ["P", 0.6294, 0.4582, 0.8198], ["O", 0.5055, 0.1, 0.6209], ["P", 0.0291, 0.0315, 0.7628], ["O", 0.6765, 0.7102, 0.0444], ["O", 0.2916, 0.5084, 0.3252], ["O", 0.6911, 0.3098, 0.54], ["O", 0.6777, 0.5742, 0.4855], ["P", 0.6888, 0.8317, 0.0055], ["O", 0.8247, 0.2665, 0.8563], ["P", 0.3012, 0.4245, 0.6369], ["Mg", 0.4669, 0.2304, 0.7225], ["P", 0.2412, 0.0828, 0.3781], ["O", 0.3877, 0.2899, 0.2328], ["O", 0.7438, 0.3638, 0.3287], ["O", 0.8867, 0.0113, 0.4711], ["O", 0.6457, 0.5973, 0.2804], ["O", 0.7246, 0.4687, 0.911], ["P", 0.8647, 0.0818, 0.3691], ["Mg", 0.5554, 0.5725, 0.6083], ["O", 0.9213, 0.0699, 0.8452], ["P", 0.9504, 0.6402, 0.445], ["O", 0.3873, 0.5226, 0.6829], ["Mg", 0.8666, 0.0453, 0.0819], ["O", 0.6443, 0.4062, 0.1078], ["O", 0.0577, 0.5648, 0.8908], ["O", 0.0394, 0.2508, 0.1546], ["O", 0.5989, 0.3272, 0.7846], ["P", 0.0952, 0.6631, 0.8188], ["O", 0.9257, 0.3324, 0.6098], ["O", 0.6543, 0.9827, 0.5341], ["O", 0.2583, 0.8668, 0.0623], ["Mg", 0.7667, 0.3252, 0.6847], ["Mg", 0.6137, 0.5516, 0.0275], ["O", 0.3398, 0.6704, 0.4716], ["O", 0.5237, 0.2349, 0.3854], ["Mg", 0.6055, 0.0972, 0.0154], ["O", 0.9017, 0.0208, 0.2583], ["O", 0.3609, 0.3089, 0.6272], ["O", 0.3696, 0.0876, 0.3176], ["O", 0.9184, 0.7447, 0.5243], ["O", 0.9798, 0.9336, 0.6848], ["Mg", 0.1428, 0.5563, 0.271], ["Mg", 0.9425, 0.1635, 0.5834], ["P", 0.6353, 0.8083, 0.7448], ["Mg", 0.3376, 0.8345, 0.43], ["Mg", 0.7689, 0.3301, 0.0075], ["Mg", 0.1825, 0.2476, 0.7801], ["O", 0.2774, 0.1419, 0.0274], ["O", 0.6633, 0.8157, 0.8701], ["O", 0.2537, 0.4689, 0.5224], ["P", 0.3577, 0.6044, 0.0424], ["Mg", 0.0508, 0.9555, 0.2066], ["O", 0.0662, 0.1373, 0.6949], ["O", 0.8881, 0.408, 0.1279], ["Mg", 0.6067, 0.3952, 0.4275], ["O", 0.4805, 0.2355, 0.9922], ["O", 0.5905, 0.9136, 0.0457], ["O", 0.5743, 0.9268, 0.7206], ["O", 0.4395, 0.0306, 0.9336], ["O", 0.1284, 0.0089, 0.8412], ["Mg", 0.9358, 0.7686, 0.6947], ["P", 0.0103, 0.3813, 0.1722], ["O", 0.7563, 0.172, 0.0848], ["O", 0.5416, 0.1395, 0.1953], ["O", 0.262, 0.6585, 0.1289], ["P", 0.3785, 0.1502, 0.9471], ["O", 0.6757, 0.5077, 0.7115], ["O", 0.214, 0.2009, 0.4351], ["P", 0.7039, 0.649, 0.3857], ["P", 0.5398, 0.9722, 0.6004], ["O", 0.1849, 0.4082, 0.7027], ["O", 0.2279, 0.6917, 0.8137], ["O", 0.4634, 0.4919, 0.464], ["O", 0.2418, 0.9759, 0.4439], ["O", 0.9399, 0.1984, 0.3999], ["O", 0.701, 0.0782, 0.8708]]}, "run_times": ["r²SCAN and HSE06 on the channel's crystal in our DFT code (8 atoms): 26 s on 16 vCPUs (Intel Xeon).", "melt, quench and vibrations of the glass with PET-MAD, 6 runs (117 atoms): 2,552 to 2,746 s each on 4 vCPUs (AMD EPYC).", "r²SCAN relaxation of the glass in our DFT code, 6 runs (117 atoms): 123 to 1,277 s each on 16 vCPUs (AMD EPYC, Intel Xeon).", "levels of the glass in our DFT code, once with HSE06 and twice with dielectric-dependent PBE0, 6 runs (117 atoms): 252 to 378 s each on 16 vCPUs (AMD EPYC, Intel Xeon).", "melt and quench of the insulator on the channel with PET-MAD, 10 runs (234 atoms): 1,162 to 1,395 s each on 16 vCPUs (AMD EPYC, Intel Xeon).", "r²SCAN relaxation of the stack in our DFT code, 10 runs (234 atoms): 150 to 381 s each on 16 vCPUs (Intel Xeon)."]}